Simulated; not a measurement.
{"formula": "ZnCrSiO5", "space_group": "P-1", "property": "magnetic ordering temperature, exchange couplings and magnons", "method": {"name": "r²SCAN+U (U = 1 eV on Cr) fit to collinear orders' energies, with a classical Monte Carlo", "program": "The DFT code and UppASD 6.0.2", "known_error": "On oxides and fluorides with a U it was mostly too low, and came within a quarter of the measured ordering temperature for 7 of 9 in our first test but only 1 of 11 in a second, where it gave 0.1 to 2 times the measured one, and it was far too high for a ferromagnetic iodide."}, "notes": ["These values belong to the calculated collinear order, which may well not be the real one, and another order would have others.", "The couplings are from the energies of collinear orders, with the relaxed crystal held. 27 runs were made, in cells of up to 32 atoms. The k-meshes have 60 to 120 points.", "The Curie–Weiss temperature is much rougher than an ordering temperature, and can have the wrong sign where couplings compete.", "A coupling's neighbours are the number of such pairs that an atom of its first site has, on average.", "With the same couplings, quantum spins S would have mean-field and Curie–Weiss temperatures (S + 1)/S times as large as these classical ones.", "With a U the couplings and magnons may still be too strong. Classical spins order too low, which can hide that in the temperature.", "An element's sites are numbered as they come in the structure.", "The remaining notes are on the crystal's structure and ground state.", "r²SCAN+U can choose the wrong magnetic order, or give one to a crystal that really has none."], "caution": "Some of these results are doubtful; see the notes after them.", "values": {"curie_temperature_K": 50, "mean_field_temperature_K": 139, "curie_weiss_temperature_K": 139, "model_keeps_the_order": true, "magnon_bandwidth_meV": 69, "spin_wave_stiffness_meV_Å2": 32, "exchange_stiffness_pJ_per_m": 0.3, "mean_spins_with_what_they_induce_μB": {"Cr1": 2.0, "Cr2": 2.0}, "chief_couplings": [{"pair": "Cr1–Cr2", "distance_Å": 3.47, "neighbours": 2, "J_meV": 15.8}, {"pair": "Cr1–Cr2", "distance_Å": 5.33, "neighbours": 2, "J_meV": 1.1}, {"pair": "Cr1–Cr2", "distance_Å": 5.43, "neighbours": 2, "J_meV": -0.09}, {"pair": "Cr1–Cr2", "distance_Å": 6.13, "neighbours": 2, "J_meV": 0.47}, {"pair": "Cr2–Cr2", "distance_Å": 5.25, "neighbours": 2, "J_meV": -0.3}, {"pair": "Cr2–Cr2", "distance_Å": 6.95, "neighbours": 2, "J_meV": 0.7}, {"pair": "Cr2–Cr2", "distance_Å": 7.32, "neighbours": 2, "J_meV": 0.7}, {"pair": "Cr1–Cr1", "distance_Å": 5.33, "neighbours": 2, "J_meV": -0.23}, {"pair": "Cr1–Cr1", "distance_Å": 6.95, "neighbours": 2, "J_meV": 0.49}]}, "structure": {"cell": {"a": 5.247, "b": 5.332, "c": 6.948, "alpha": 107.31, "beta": 107.8, "gamma": 98.52}, "sites": [["Zn", "2i", 0.2626, 0.6344, 0.2412], ["Cr", "1a", 0, 0, 0], ["Cr", "1b", 0, 0, 0.5], ["Si", "2i", 0.3206, 0.6314, 0.7471], ["O", "2i", 0.0868, 0.938, 0.256], ["O", "2i", 0.1305, 0.6715, 0.8958], ["O", "2i", 0.2278, 0.7483, 0.554], ["O", "2i", 0.32, 0.3082, 0.6546], ["O", "2i", 0.3495, 0.2483, 0.1063]], "relaxed_in": "r²SCAN+U (U = 1 eV on Cr)", "starting_structure": "a calculated one from the Alexandria database"}, "ground_state": {"method": "r²SCAN+U", "program": "dft", "energy_above_hull_meV_per_atom": 90, "magnetic_order": "ferromagnetic", "kind_of_order_is_decided_in_this_method": false}, "notes_on_the_results": {"notes": ["They are fitted to E = −Σ J e·e over pairs of unit vectors, so a positive J favours parallel spins. There are 16 couplings, out to 7.3 Å, which take in those of longer bonds. Of the couplings, 7 are too small to tell from none, and taken as none. The fit has no separate term for 2 bonds within that reach, the shortest at 7.12 Å, so their couplings are either missing or taken in by others. The fit misses the energies by 0.11 meV per spin, where those energies span 35 meV per spin.", "All of one atom's couplings add up to: Cr1 +35.2, Cr2 +36.8 meV.", "In the model this order is stable against every small turn, so no spiral, canting or other order lies lower.", "In one direction its order has next to no stiffness, since its layers or chains are hardly coupled or since couplings cancel, and a lone layer or chain of such spins never quite orders. So the Monte Carlo's figure is only an estimate: the temperature at which the order spreads across the finite sample that was simulated, or across one of its layers. Whether and where the real crystal orders would depend on its anisotropy and on quantum fluctuations, which are left out.", "The magnons are from linear spin-wave theory without anisotropy. Their stiffness is the geometric mean of three principal values that run from 3.6 to 230 meV Å².", "The remaining notes are on the crystal's structure and ground state.", "The magnetic order is undecided, since the lowest states are too close to rank with confidence.", "The gap depends on the order: in r²SCAN+U and on the same k-points, another state, with opposed spins and no net moment, has a gap that is 0.21 eV wider.", "In our tests on oxides of tetravalent or pentavalent Cr, so narrow a gap in r²SCAN with a U was typically a quarter of HSE06's. So it may be several times too narrow, though the only one that we could set against measurement was too wide."]}, "run_times": {"this_property": ["r²SCAN+U single point, 27 runs (spin-polarised): from 14 s to 38 s (both of those: 32 atoms, 72 k-points) on 16 vCPUs (AMD EPYC), summing to 12 min.", "UppASD, classical Heisenberg Monte Carlo temperature scan with the model's ground state and spin waves (2 spins and 13 couplings per cell, supercells of some thousands of spins): 31 s on 16 vCPUs (AMD EPYC).", "Together these used 3.3 vCPU-hours."]}}